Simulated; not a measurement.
{"formula": "AgGaO2", "space_group": "R-3m", "property": "the elastic constants, and the bulk, shear and Young's moduli", "method": {"name": "small strains, starting from the crystal as relaxed in LDA", "program": "our DFT code", "run_in": "LDA", "as_run": ["Our DFT code strained the relaxed crystal, in LDA."], "by_quantity": ["bulk modulus: LDA, Hill's mean"], "in_general": "The cell is strained slightly along each independent direction, its atoms are relaxed, and the elastic constants are read from the stresses, in the ground state's own method and magnetic order. The moduli are Hill's means for a dense polycrystal at 0 K. They say how a perfect crystal gives at first, and nothing of when it yields or breaks. Our DFT code, VASP or ABINIT gives the forces and stresses, and our own scripts fit the constants to them. Outside our DFT code they also relax the atoms, and they correct VASP's stress for its cutoff."}, "notes": ["Our DFT code strained the relaxed crystal, in LDA."], "caution": "Some of these results are doubtful; see the notes after them.", "values": {"bulk_modulus_in_GPa": 174, "shear_modulus_in_GPa": 54, "Young's_modulus_in_GPa": 148}, "structure": {"cell": {"a": 2.949, "c": 18.317}, "sites": [["Ag", "3a", 0, 0, 0], ["Ga", "3b", 0, 0, 0.5], ["O", "6c", 0, 0, 0.1122]], "relaxed_in": "LDA", "starting_structure": "a calculated one from the Open Quantum Materials Database"}, "notes_on_the_results": {"notes": ["Elastic constants in GPa (atoms relaxed under strains of about 1%, x along a and y in the plane of a and b): C₁₁ = 269, C₁₂ = 99.9, C₁₃ = 97.2, C₃₃ = 489, C₄₄ = 18.4, C₁₄ = 2.6.", "A polycrystal, by Hill's mean: bulk modulus 174 GPa, shear modulus 54.5 GPa, Young's modulus 148 GPa, Poisson's ratio 0.36. The crystal is so anisotropic that the mean is only a rough guide, since Reuss's and Voigt's bounds put the shear modulus between 35.8 and 73.1 GPa."]}, "run_times": {"this_calculation": ["Our DFT code, LDA relaxation in a fixed cell for the elastic constants, 4 runs (4 atoms, 1,323 k-points): from 16 s (3 steps) to 17 s (4 steps) on 4 vCPUs (Intel Xeon), summing to 67 s."]}}